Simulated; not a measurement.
{"material": "HfO2 with Ca on 6.25% of the cation sites and Nb on 12.5% of the cation sites, stress-free", "series": ["Fluorite oxides with 2 Ca on cation sites and 4 Nb on cation sites, in a cell of 32 formula units, stress-free: the host changes", "HfO2 with 2 X on cation sites and 4 Nb on cation sites, in a cell of 32 formula units, stress-free: the element X changes", "HfO2 with n Ca on cation sites and 2n Nb on cation sites, in a cell of 32 formula units, stress-free: the number n changes"], "method": "Plane-wave PAW DFT in our DFT code, with static nuclei, in a neutral periodic cell of 32 formula units, Hf26Nb4Ca2O64. Structures were searched with the learned potential PET-MAD, which also proposed the steps, and relaxed on r²SCAN+rVV10's forces at the k-point (¼, ¼, ¼). Values in r²SCAN, PBEsol and LDA are each relaxed again in that functional, on its own lattice, and HSE06's are single points on the r²SCAN+rVV10 structures. Energies, gaps and charges are taken on four k-points that include Γ, after a search for lower electronic states, which also tries spin in the main method, and in the others if the gap is narrow. A gap is between the last filled and the first empty level there, a defect's included. The smooth cutoff is centred at 570 eV, or 510 eV in HSE06. The cell's edges are free and its angles held, but for the monoclinic phase's own. The polar phase's long axis is a, its polar and spacer layers alternate along b, and its polar axis is c. Space groups are those of the pure oxides. Each phase was tested for a plateau by relaxing its atoms further, towards 0.001 eV/Å, and then its cell if they moved, and any fall of over 0.5 meV per formula unit was kept. The cations are in one fixed quasi-random arrangement. Coordinations are Hoppe's effective ones, with their weighted bond lengths. The search for the tetragonal phase leans against forms in which Hf and Zr lose their eighth bond, and of two searches for a sevenfold phase, one that keeps it whole is preferred to one that half collapses. Two cells' levels are lined up by the mean electrostatic potential at their O atoms. There is no vibrational, surface or interface energy.", "known_errors": ["The checks against measurements give mean differences, for r²SCAN+rVV10 unless another method is named. Our marks were set beforehand. A value's is in brackets, and changes between compositions or stresses have to be within 50% of their size, with 80% going the right way.", "The polar phase's lattice constants, against measured ones of HfO2 with Ce, Y or Zr and of ZrO2: 0.6% off on 16 values (mark 1%). This met our marks.", "The HSE06 gap, against a film of Hf0.5Zr0.5O2: 6% too high on 1 value (mark 10%). This met our marks.", "The tetragonal phase's energy over the monoclinic's at 0 K, against the heats of that change in hot HfO2 and ZrO2: 28% too high on 2 values (mark 30%); the change is 98% off. This missed our marks.", "Whether the dopants with which one lab found a high remanent polarisation (Y, La, Sr, Ba, Nd, Sm and Er) favour polar over monoclinic HfO2, at 6.25%, more than those with a low one (Al, Ga, In, Mg, Co and Ni): 42 of 42 pairs go the right way. This met our marks. The order within either group wasn't tested.", "Which way HfO2's phases move with more Y, Sr, Ba, Mg or Ce, against experiment: 5 of 6 go the right way. This met our marks. The wrong one is Mg's.", "Other dopants weren't checked, nor the effects of vacancies or strain.", "VASP's r²SCAN+rVV10 differs by 6% on 23 energies (of 36 meV per formula unit on average).", "In undoped crystals, on 33 energies (of 47 meV per formula unit on average), the differences from the RPA are 6% for r²SCAN+rVV10, 33% for r²SCAN, 13% for PBEsol, 35% for LDA and 50% for HSE06.", "A doped cell's stress-free phases are searched twice, the second time harder. So a lower form may remain.", "Another quasi-random arrangement of the dopants changed 84 energies between phases by 24% on average, and 28 meV per formula unit at most."], "doubts": ["Some of these results are doubtful; see the notes after them."], "energy_over_the_polar_phase_meV_per_formula_unit": {"monoclinic (P2₁/c)": {"r²SCAN+rVV10": -59.8, "r²SCAN": -74.9, "PBEsol": -74.6, "LDA": -64.0, "HSE06": -83.2, "methods_agree_on_the_sign": "yes"}, "antipolar orthorhombic (Pbca)": {"r²SCAN+rVV10": -17.2, "r²SCAN": -12.4, "PBEsol": -14.0, "LDA": -16.2, "HSE06": -8.6, "methods_agree_on_the_sign": "yes"}, "tetragonal (P4₂/nmc)": {"r²SCAN+rVV10": 41.8, "r²SCAN": 33.3, "PBEsol": 38.9, "LDA": 37.4, "HSE06": 25.3, "methods_agree_on_the_sign": "yes"}, "non-polar orthorhombic (Pbcn)": {"r²SCAN+rVV10": 51.0, "r²SCAN": 10.2, "PBEsol": 48.6, "HSE06": -7.4, "methods_agree_on_the_sign": "no among these, but there is no value in LDA"}}, "lowest_of_these": {"r²SCAN+rVV10": "monoclinic", "r²SCAN": "monoclinic", "PBEsol": "monoclinic", "LDA": "monoclinic", "HSE06": "monoclinic"}, "r²SCAN+rVV10_over_the_polar_phase_in_two_other_quasi_random_arrangements_searched_once_meV_per_formula_unit": [{"monoclinic": -48.3, "antipolar": -18.1, "tetragonal": 35.1, "Pbcn": 53.5}, {"monoclinic": -30.4, "antipolar": -16.7, "tetragonal": 34.9, "Pbcn": 49.7}], "changes": {"from": "HfO2, stress-free", "the monoclinic (P2₁/c) phase's energy over the polar phase's, in meV per formula unit": {"r²SCAN+rVV10": -15.6, "r²SCAN": -13.2, "PBEsol": -13.8, "LDA": -14.4, "HSE06": -13.9, "methods_agree_on_the_sign": "yes"}, "the antipolar orthorhombic (Pbca) phase's energy over the polar phase's, in meV per formula unit": {"r²SCAN+rVV10": 2.6, "r²SCAN": 3.6, "PBEsol": 2.7, "LDA": 2.4, "HSE06": 4.8, "methods_agree_on_the_sign": "yes"}, "the tetragonal (P4₂/nmc) phase's energy over the polar phase's, in meV per formula unit": {"r²SCAN+rVV10": -39.5, "r²SCAN": -49.4, "PBEsol": -36.4, "LDA": -30.9, "HSE06": -51.9, "methods_agree_on_the_sign": "yes"}, "the non-polar orthorhombic (Pbcn) phase's energy over the polar phase's, in meV per formula unit": {"r²SCAN+rVV10": -14.9, "r²SCAN": -10.2, "PBEsol": -14.0, "HSE06": -3.3, "methods_agree_on_the_sign": "yes among these, but there is no value in LDA"}, "the polar phase's gap, in eV": {"r²SCAN+rVV10": -1.53, "r²SCAN": -1.5, "PBEsol": -1.33, "LDA": -1.32, "HSE06": -1.6, "methods_agree_on_the_sign": "yes"}, "the polar phase's last filled and first empty levels, in eV": {"HSE06": [0.11, -1.49]}}, "phases": {"polar orthorhombic (Pca2₁)": {"search": "PET-MAD relaxed 51 starts, of which 51 kept this phase, and r²SCAN+rVV10 refined 2.", "r²SCAN+rVV10": {"a_b_c_A": [5.234, 5.015, 5.063], "volume_per_cation_site_A3": 33.22, "by_element": {"Nb": {"coordination": 6.3, "bond_A": 2.038, "bader_charge_e": 2.88}, "Hf": {"coordination": 6.7, "bond_A": 2.128, "bader_charge_e": 2.73}, "Ca": {"coordination": 6.8, "bond_A": 2.292, "bader_charge_e": 1.58}, "O": {"coordination": 3.3, "bond_A": 2.118, "bader_charge_e": -1.34}}, "mean_anion_shifts_from_fluorite_A": {"tetragonal_along_a": 0.35, "polar_along_c": 0.272, "antipolar_along_c": 0.271}, "rms_shift_from_the_pure_phase_A": 0.12}, "r²SCAN": {"a_b_c_A": [5.254, 5.027, 5.078]}, "PBEsol": {"a_b_c_A": [5.23, 5.014, 5.06]}, "LDA": {"a_b_c_A": [5.179, 4.973, 5.016]}, "gap_eV": {"r²SCAN+rVV10": 3.45, "r²SCAN": 3.48, "PBEsol": 3.05, "LDA": 3.05, "HSE06": 4.54}}, "monoclinic (P2₁/c)": {"search": "PET-MAD relaxed 51 starts, of which 51 kept this phase, and r²SCAN+rVV10 refined 2.", "r²SCAN+rVV10": {"a_b_c_A": [5.251, 5.091, 5.188], "angles_deg": [90.0, 90.0, 99.2], "volume_per_cation_site_A3": 34.22, "by_element": {"Nb": {"coordination": 6.2, "bond_A": 2.029, "bader_charge_e": 2.87}, "Hf": {"coordination": 6.7, "bond_A": 2.125, "bader_charge_e": 2.72}, "Ca": {"coordination": 6.8, "bond_A": 2.284, "bader_charge_e": 1.57}, "O": {"coordination": 3.3, "bond_A": 2.116, "bader_charge_e": -1.33}}}, "r²SCAN": {"a_b_c_A": [5.287, 5.116, 5.187], "angles_deg": [90.0, 90.0, 99.4]}, "PBEsol": {"a_b_c_A": [5.262, 5.098, 5.179], "angles_deg": [90.0, 90.0, 99.6]}, "LDA": {"a_b_c_A": [5.209, 5.052, 5.141], "angles_deg": [90.0, 90.0, 99.6]}, "gap_eV": {"r²SCAN+rVV10": 3.47, "r²SCAN": 3.43, "PBEsol": 3.03, "LDA": 3.05, "HSE06": 4.55}, "last_filled_and_first_empty_levels'_shifts_from_the_polar_phase_eV": {"HSE06": [-0.03, -0.02]}}, "antipolar orthorhombic (Pbca)": {"search": "PET-MAD relaxed 51 starts, of which 51 kept this phase, and r²SCAN+rVV10 refined 2.", "r²SCAN+rVV10": {"a_b_c_A": [5.222, 4.989, 5.055], "volume_per_cation_site_A3": 32.92, "by_element": {"Nb": {"coordination": 6.4, "bond_A": 2.043, "bader_charge_e": 2.87}, "Hf": {"coordination": 6.8, "bond_A": 2.131, "bader_charge_e": 2.73}, "Ca": {"coordination": 6.7, "bond_A": 2.29, "bader_charge_e": 1.58}, "O": {"coordination": 3.3, "bond_A": 2.12, "bader_charge_e": -1.34}}}, "r²SCAN": {"a_b_c_A": [5.232, 5.005, 5.071]}, "PBEsol": {"a_b_c_A": [5.22, 4.989, 5.052]}, "LDA": {"a_b_c_A": [5.178, 4.946, 5.006]}, "gap_eV": {"r²SCAN+rVV10": 2.98, "r²SCAN": 3.0, "PBEsol": 2.63, "LDA": 2.63, "HSE06": 4.06}, "last_filled_and_first_empty_levels'_shifts_from_the_polar_phase_eV": {"HSE06": [0.32, -0.17]}}, "tetragonal (P4₂/nmc)": {"search": "PET-MAD relaxed 75 starts, of which 74 kept this phase, and r²SCAN+rVV10 refined 9.", "r²SCAN+rVV10": {"a_b_c_A": [5.268, 5.055, 5.068], "volume_per_cation_site_A3": 33.74, "by_element": {"Nb": {"coordination": 5.2, "bond_A": 1.963, "bader_charge_e": 2.87}, "Hf": {"coordination": 6.3, "bond_A": 2.12, "bader_charge_e": 2.73}, "Ca": {"coordination": 7.3, "bond_A": 2.334, "bader_charge_e": 1.59}, "O": {"coordination": 3.0, "bond_A": 2.102, "bader_charge_e": -1.34}}, "rms_shift_from_the_pure_phase_A": 0.28, "share_of_Hf_and_Zr_with_eight_bonds_of_those_that_vacancies_allow": 0.19}, "r²SCAN": {"a_b_c_A": [5.311, 5.067, 5.082]}, "PBEsol": {"a_b_c_A": [5.262, 5.055, 5.067]}, "LDA": {"a_b_c_A": [5.117, 5.01, 5.029]}, "gap_eV": {"r²SCAN+rVV10": 3.52, "r²SCAN": 3.62, "PBEsol": 3.09, "LDA": 2.97, "HSE06": 4.62}, "last_filled_and_first_empty_levels'_shifts_from_the_polar_phase_eV": {"HSE06": [-0.06, 0.02]}}, "non-polar orthorhombic (Pbcn)": {"search": "PET-MAD relaxed 51 starts, of which 51 kept this phase, and r²SCAN+rVV10 refined 2.", "r²SCAN+rVV10": {"a_b_c_A": [5.625, 4.941, 5.171], "volume_per_cation_site_A3": 35.93, "by_element": {"Nb": {"coordination": 5.4, "bond_A": 1.979, "bader_charge_e": 2.89}, "Hf": {"coordination": 5.8, "bond_A": 2.081, "bader_charge_e": 2.73}, "Ca": {"coordination": 6.0, "bond_A": 2.3, "bader_charge_e": 1.6}, "O": {"coordination": 2.8, "bond_A": 2.069, "bader_charge_e": -1.34}}}, "r²SCAN": {"a_b_c_A": [5.727, 4.912, 5.221]}, "PBEsol": {"a_b_c_A": [5.636, 4.936, 5.171]}, "gap_eV": {"r²SCAN+rVV10": 3.61, "r²SCAN": 3.63, "PBEsol": 3.23, "HSE06": 4.7}, "last_filled_and_first_empty_levels'_shifts_from_the_polar_phase_eV": {"HSE06": [-0.22, -0.06]}}}, "r²SCAN+rVV10_structure_of_the_polar_phase": {"cell_A": [[10.468, 0.0, 0.0], [0.0, 10.029, 0.0], [0.0, 0.0, 10.125]], "fractional_positions": {"Nb": "0.0169 0.0094 0.0021; 0.5187 0.5090 0.4972; 0.4814 0.7411 0.7533; 0.7347 0.5106 0.2436", "Hf": "0.0169 0.0074 0.4993; 0.9883 0.2440 0.2505; 0.9802 0.2437 0.7503; 0.0170 0.5080 0.0007; 0.0194 0.5072 0.4977; 0.9864 0.7401 0.2488; 0.9852 0.7373 0.7465; 0.2381 0.0143 0.2489; 0.2329 0.0063 0.7522; 0.2738 0.2451 0.9995; 0.2629 0.2391 0.5036; 0.2317 0.5043 0.7515; 0.2639 0.7414 0.0056; 0.2652 0.7410 0.4986; 0.5150 0.0125 0.0003; 0.5146 0.0125 0.4938; 0.4822 0.2393 0.7413; 0.5016 0.4976 0.0098; 0.4852 0.7461 0.2545; 0.7345 0.0090 0.2510; 0.7341 0.0074 0.7505; 0.7631 0.2420 0.9953; 0.7663 0.2385 0.4976; 0.7304 0.5080 0.7530; 0.7632 0.7451 0.0026; 0.7678 0.7402 0.4999", "Ca": "0.2398 0.5078 0.2504; 0.4886 0.2447 0.2502", "O": "0.1364 0.1495 0.1238; 0.1163 0.1450 0.3751; 0.1320 0.1435 0.6285; 0.1053 0.1348 0.8772; 0.0598 0.4056 0.1697; 0.1779 0.4033 0.4422; 0.0600 0.4116 0.6817; 0.1749 0.4046 0.9212; 0.1203 0.6573 0.1177; 0.1143 0.6521 0.3804; 0.1359 0.6421 0.6260; 0.1131 0.6453 0.8731; 0.0631 0.9191 0.1754; 0.1828 0.9108 0.4321; 0.0672 0.9068 0.6800; 0.1827 0.9155 0.9382; 0.3759 0.0953 0.1175; 0.3648 0.1072 0.3790; 0.3819 0.0972 0.6251; 0.3667 0.1073 0.8701; 0.3472 0.3642 0.1315; 0.4334 0.3532 0.4522; 0.3114 0.3347 0.6817; 0.4340 0.3446 0.9052; 0.3946 0.6273 0.1206; 0.3817 0.6067 0.3893; 0.3931 0.6061 0.6317; 0.3583 0.6076 0.8762; 0.3122 0.8399 0.1874; 0.4303 0.8441 0.4317; 0.3152 0.8324 0.6874; 0.4325 0.8425 0.9203; 0.6444 0.1360 0.1177; 0.6274 0.1401 0.3801; 0.6319 0.1369 0.6249; 0.6154 0.1466 0.8719; 0.5794 0.4309 0.1863; 0.6822 0.4153 0.4289; 0.5669 0.4114 0.6696; 0.6784 0.4134 0.9321; 0.6423 0.6513 0.1303; 0.6201 0.6404 0.3759; 0.6311 0.6458 0.6264; 0.6025 0.6451 0.8750; 0.5663 0.9105 0.1777; 0.6789 0.9025 0.4268; 0.5611 0.8972 0.6836; 0.6828 0.9087 0.9267; 0.8924 0.1118 0.1194; 0.8698 0.1026 0.3727; 0.8821 0.1056 0.6242; 0.8641 0.1024 0.8759; 0.8103 0.3452 0.1853; 0.9292 0.3397 0.4298; 0.8097 0.3375 0.6827; 0.9258 0.3435 0.9259; 0.8773 0.6001 0.1268; 0.8643 0.6044 0.3708; 0.8826 0.6034 0.6242; 0.8608 0.6157 0.8754; 0.8208 0.8429 0.1769; 0.9315 0.8401 0.4305; 0.8160 0.8397 0.6805; 0.9390 0.8523 0.9336"}}, "notes_on_the_results": {"doubts": ["The cell that is listed as tetragonal is so only on average. It has distorted with the cell's own period, and only 19% of the Hf and Zr that could have eight bonds keep them. An undistorted tetragonal phase would lie higher.", "In LDA, the Pbcn phase relaxed to a structure nearer to the polar phase. It ended 0.12 Å rms from the pure polar phase, with 0 atoms over 0.7 Å from its sites, and 4% of the way to another variant of it."]}, "run_times": ["one phase's search with PET-MAD, and its r²SCAN+rVV10 relaxations in our DFT code, 20 runs (96 atoms): 130 to 1,687 s each on 8 vCPUs (AMD EPYC, AMD EPYC 9755, Intel Xeon, Intel Xeon 6975P-C).", "tighter r²SCAN+rVV10 relaxations of the phases in our DFT code, 15 runs (96 atoms): 56 to 155 s each on 8 vCPUs (AMD EPYC 9755).", "r²SCAN+rVV10 single points in our DFT code, with a search for lower electronic states and Bader charges (96 atoms): 2,164 s on 8 vCPUs (AMD EPYC 9755).", "the phases, bands and saddle relaxed again in r²SCAN, in our DFT code, with steps from PET-MAD (96 atoms): 2,314 s on 8 vCPUs (AMD EPYC 9755).", "tighter r²SCAN relaxations of the phases in our DFT code (96 atoms): 350 s on 8 vCPUs (AMD EPYC 9755).", "r²SCAN single points in our DFT code, with a search for lower electronic states (96 atoms): 1,018 s on 8 vCPUs (AMD EPYC 9755).", "the phases, bands and saddle relaxed again in PBEsol, in our DFT code, with steps from PET-MAD (96 atoms): 1,828 s on 8 vCPUs (AMD EPYC 9755).", "tighter PBEsol relaxations of the phases in our DFT code (96 atoms): 404 s on 8 vCPUs (AMD EPYC 9755).", "PBEsol single points in our DFT code, with a search for lower electronic states (96 atoms): 268 s on 8 vCPUs (AMD EPYC 9755).", "the phases, bands and saddle relaxed again in LDA, in our DFT code, with steps from PET-MAD (96 atoms): 2,842 s on 8 vCPUs (AMD EPYC 9755).", "tighter LDA relaxations of the phases in our DFT code (96 atoms): 212 s on 8 vCPUs (AMD EPYC 9755).", "LDA single points in our DFT code, with a search for lower electronic states (96 atoms): 209 s on 8 vCPUs (AMD EPYC 9755).", "HSE06 single points in our DFT code, with a search for lower electronic states, 2 runs (96 atoms): 78 to 108 s each on one H100.", "r²SCAN+rVV10 single points in our DFT code, with a search for lower electronic states, 3 runs (96 atoms): 206 to 322 s each on 8 vCPUs (AMD EPYC 9755)."]}